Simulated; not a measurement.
{"material": "amorphous Al₀.₈Hf₀.₂O₁.₆ on monolayer WS₂", "family": "amorphous insulators on monolayer channels", "design": {"channel": "WS2", "host": "Al", "guest": "Hf", "share": 0.2, "nitrogen": 0}, "what": "one periodic stack of amorphous Al₀.₈Hf₀.₂O₁.₆ and monolayer WS₂, with two interfaces", "formula": "Al40Hf10W12H8O84S24", "method": "A stack is periodic, with one perfect trigonal prismatic sheet of 12 formula units between the two faces of a film of the insulator. The film was melted and quenched alone by the learned potential PET-MAD, with every mass set to 25 u, and four hydrogens on each face, which extra anions balance (two H₂O in an oxide). Restraints kept it within 21 Å, the anions apart, and each hydrogen on an anion near its face. That potential, with D3's dispersion, laid the sheet on the film and set the stack's height. Then r²SCAN+rVV10 relaxed its atoms for up to about eight steps at Γ, and r²SCAN at one other k-point lined up the sheet and the film's middle by the potentials at their atoms. The insulator's edges are medians over 6 cells of the glass alone, which PET-MAD quenched and r²SCAN relaxed. They are from PBE0 with 1/ε∞ of exact exchange, in one snapshot of PET-MAD's zero-point and 300 K vibrations. The sheet is cut from the 2H crystal, as r²SCAN+rVV10 relaxes that. Its edges are the free sheet's in HSE06, each moved as spin–orbit coupling moves r²SCAN's. The code is our DFT code, but for the crystal, the spin–orbit shifts and the glass's ε∞, which are VASP's.", "check_against_measurements": {"summary": "This method failed its check, against 20 barriers for holes by photoemission on MoS₂ and WS₂ of one or more layers. A change of insulator was 1.31 eV off (root mean square), where 0.5 was allowed and predicting no change gives 1.28. The values were 1.0 eV off, and the worst, one each of TiO₂ and ZnO, 2.5 eV. Three changes of channel on silica were 0.95 eV off, against 0.57. Six conduction edges by internal photoemission were from 0.4 eV too low to 1.4 eV too high. These figures are from before hydrogen was tethered to the anions in the melt. The channel's gap, which the barrier for electrons subtracts, is unchecked, as are the density, the permittivity and the bonds.", "properties": {}}, "caveats": ["The barriers rest on the dipoles of the film's faces, which the potential and the assumed amount of hydrogen set, and the standard errors leave that out. The potential feels no long-range field, and nothing keeps a film unpolarised. So a stack's barriers are for the film's middle, between faces whose own can differ by 2 eV. An insulator that is grown on a sheet may meet it quite differently, and its screening of the sheet's gap isn't included.", "A stack has a gap if r²SCAN gives it over 0.3 eV at its one k-point. The others are averaged in, and the mean is unsound if they are the majority.", "By our own rule, a cell is partly crystallised if its cations' strongest Bragg peak is over half a perfect crystal's. Glassy ones have 0.15 to 0.4 of it, and some lie between.", "The hybrid's gaps of these glasses can miss those of real films by about 2 eV either way. Silica's is 9.9 eV against a measured 8.9 (Afanas'ev and Stesmans, 2000).", "The quick quench leaves defects in some films, such as molecules of water, or silicon with under four anions."], "against_photoemission": "This very pair wasn't compared. In the check's Al₂O₃ on monolayer WS₂, the barrier for holes is 0.32 eV above one group's measured value. This design may miss by another amount.", "this_stack": {"electron_barrier_ev": 1.796, "hole_barrier_ev": 3.19, "r2scan_gap_at_one_k_point_ev": 2.458}, "mean_of_all_stacks": {"electron_barrier_ev": 1.955, "hole_barrier_ev": 3.032, "percent_with_a_gap": 100.0}, "partly_crystallised": false, "strongest_bragg_peak_of_the_cations": 0.166, "closest_pair_across_without_hydrogen": {"atoms": "S–O", "angstrom": 2.88}, "hydrogens_on_no_anion": 0, "oxygens_with_two_or_more_hydrogens": 0, "quench_ps": 14.7, "structure_from_learned_potential": {"lattice_angstrom": [[10.97, 0.0, 0.0], [-5.485, 9.5, 0.0], [0.0, 0.0, 26.735]], "sites_fractional": [["W", 0.1853, 0.6829, 0.0601], ["S", 0.8517, 0.3513, 0.0011], ["S", 0.8516, 0.3502, 0.1181], ["W", 0.3526, 0.0174, 0.0593], ["S", 0.0197, 0.6852, 0.0029], ["S", 0.0187, 0.6833, 0.1185], ["W", 0.1852, 0.1841, 0.0593], ["S", 0.8526, 0.8493, 0.0019], ["S", 0.8517, 0.8505, 0.1188], ["W", 0.3516, 0.5164, 0.0596], ["S", 0.0181, 0.1835, 0.0009], ["S", 0.0186, 0.1838, 0.1179], ["W", 0.5202, 0.8497, 0.0591], ["S", 0.185, 0.5174, 0.0013], ["S", 0.1852, 0.5166, 0.1181], ["W", 0.5186, 0.3499, 0.0599], ["S", 0.1848, 0.0159, 0.0013], ["S", 0.1863, 0.0191, 0.1175], ["W", 0.6851, 0.6828, 0.0603], ["S", 0.3526, 0.3506, 0.0011], ["S", 0.3514, 0.3501, 0.118], ["W", 0.8519, 0.0169, 0.0597], ["S", 0.5194, 0.6822, 0.0014], ["S", 0.5175, 0.6832, 0.118], ["W", 0.6852, 0.1835, 0.0595], ["S", 0.3516, 0.8492, 0.0011], ["S", 0.3549, 0.8502, 0.1167], ["W", 0.8517, 0.5167, 0.06], ["S", 0.5186, 0.1836, 0.0011], ["S", 0.5182, 0.1828, 0.1182], ["W", 0.019, 0.8508, 0.0606], ["S", 0.6859, 0.5169, 0.0016], ["S", 0.6851, 0.5163, 0.1186], ["W", 0.018, 0.3499, 0.0595], ["S", 0.6858, 0.0169, 0.0008], ["S", 0.6846, 0.0165, 0.1178], ["O", 0.8761, 0.3662, 0.319], ["O", 0.8459, 0.1133, 0.3745], ["Hf", 0.5131, 0.1893, 0.4069], ["O", 0.7771, 0.78, 0.2591], ["Al", 0.5906, 0.0689, 0.723], ["Al", 0.8983, 0.7624, 0.3004], ["Al", 0.1802, 0.9294, 0.6603], ["O", 0.5058, 0.1005, 0.7742], ["O", 0.2506, 0.036, 0.7158], ["Al", 0.2609, 0.6642, 0.5626], ["Hf", 0.9173, 0.401, 0.7177], ["Al", 0.5124, 0.7435, 0.745], ["O", 0.0059, 0.3113, 0.6744], ["O", 0.0894, 0.6003, 0.5874], ["Al", 0.4787, 0.6594, 0.6359], ["O", 0.7436, 0.2911, 0.4146], ["Al", 0.3095, 0.0153, 0.7761], ["Al", 0.3374, 0.311, 0.8041], ["O", 0.4361, 0.3004, 0.2433], ["O", 0.0421, 0.3366, 0.7636], ["Al", 0.6506, 0.5175, 0.3545], ["O", 0.374, 0.8708, 0.2916], ["O", 0.6113, 0.8505, 0.3359], ["Al", 0.9823, 0.1791, 0.4214], ["O", 0.2147, 0.8444, 0.7894], ["O", 0.9653, 0.3237, 0.8672], ["Al", 0.6094, 0.1409, 0.5262], ["O", 0.8233, 0.6264, 0.5766], ["Al", 0.4915, 0.9215, 0.3406], ["Al", 0.7777, 0.2272, 0.3578], ["O", 0.5018, 0.057, 0.4715], ["Al", 0.582, 0.2101, 0.6458], ["O", 0.0122, 0.7775, 0.665], ["O", 0.5424, 0.3378, 0.3466], ["O", 0.179, 0.2277, 0.6617], ["O", 0.0014, 0.4307, 0.4947], ["O", 0.3525, 0.4848, 0.428], ["O", 0.7541, 0.8033, 0.6735], ["Al", 0.7954, 0.9639, 0.6982], ["Al", 0.1895, 0.749, 0.3948], ["O", 0.6637, 0.2944, 0.864], ["O", 0.0926, 0.5566, 0.8233], ["Al", 0.3023, 0.2087, 0.6963], ["O", 0.7978, 0.7534, 0.4911], ["O", 0.4648, 0.2824, 0.6666], ["O", 0.4441, 0.6292, 0.6971], ["O", 0.8471, 0.8346, 0.3517], ["O", 0.6781, 0.0222, 0.5357], ["O", 0.1915, 0.3748, 0.5112], ["O", 0.5867, 0.5819, 0.6145], ["Al", 0.1876, 0.4979, 0.4633], ["O", 0.0834, 0.8314, 0.4088], ["O", 0.883, 0.572, 0.4504], ["Al", 0.513, 0.3949, 0.6133], ["O", 0.6617, 0.3716, 0.6086], ["Hf", 0.7994, 0.6582, 0.6579], ["O", 0.2176, 0.0428, 0.6111], ["O", 0.7183, 0.5603, 0.7195], ["O", 0.0404, 0.174, 0.5759], ["O", 0.1205, 0.6631, 0.3382], ["O", 0.597, 0.1018, 0.3507], ["O", 0.7153, 0.2326, 0.6935], ["Hf", 0.1279, 0.0084, 0.3725], ["O", 0.9497, 0.0658, 0.7274], ["O", 0.8345, 0.6034, 0.3452], ["Hf", 0.8659, 0.4631, 0.5764], ["O", 0.9012, 0.2957, 0.5789], ["Al", 0.7595, 0.9219, 0.3792], ["O", 0.3217, 0.0741, 0.3745], ["O", 0.4868, 0.3186, 0.4482], ["Hf", 0.8576, 0.4468, 0.8497], ["O", 0.4794, 0.0323, 0.6718], ["O", 0.9267, 0.5866, 0.9048], ["O", 0.0874, 0.3705, 0.411], ["O", 0.5014, 0.7274, 0.2386], ["O", 0.1372, 0.1751, 0.4053], ["O", 0.7273, 0.8321, 0.5625], ["O", 0.3313, 0.569, 0.596], ["Al", 0.2342, 0.3584, 0.3856], ["O", 0.6471, 0.5935, 0.4115], ["Al", 0.0869, 0.659, 0.6538], ["Hf", 0.4218, 0.8354, 0.4705], ["O", 0.9021, 0.508, 0.6535], ["O", 0.5316, 0.1063, 0.5865], ["Al", 0.1908, 0.6828, 0.7765], ["O", 0.3573, 0.8458, 0.5473], ["Al", 0.6591, 0.5609, 0.7787], ["Al", 0.4171, 0.6144, 0.8303], ["Hf", 0.1821, 0.8156, 0.2737], ["Al", 0.1051, 0.4041, 0.822], ["O", 0.6328, 0.9306, 0.7321], ["Al", 0.6995, 0.6614, 0.5469], ["Al", 0.9457, 0.5423, 0.3171], ["O", 0.7307, 0.3249, 0.5167], ["O", 0.2522, 0.2742, 0.7479], ["O", 0.917, 0.1508, 0.4831], ["Al", 0.6801, 0.9412, 0.5934], ["Al", 0.5403, 0.2417, 0.8171], ["O", 0.5231, 0.3911, 0.7971], ["Al", 0.503, 0.4839, 0.4517], ["O", 0.532, 0.5429, 0.5156], ["Al", 0.0104, 0.2859, 0.5285], ["O", 0.3651, 0.7016, 0.7856], ["Hf", 0.7795, 0.9357, 0.4926], ["O", 0.253, 0.8192, 0.6437], ["O", 0.214, 0.8744, 0.2049], ["O", 0.7922, 0.5979, 0.8242], ["O", 0.3802, 0.8605, 0.3949], ["O", 0.563, 0.5603, 0.3083], ["Al", 0.4338, 0.3672, 0.3007], ["Al", 0.9443, 0.2069, 0.6228], ["O", 0.5715, 0.6604, 0.7913], ["Al", 0.0816, 0.2391, 0.7185], ["Al", 0.6021, 0.729, 0.2872], ["Hf", 0.862, 0.7232, 0.4254], ["Al", 0.8444, 0.4027, 0.4638], ["O", 0.2818, 0.4273, 0.8309], ["Al", 0.1964, 0.185, 0.5993], ["O", 0.3575, 0.3342, 0.5776], ["O", 0.8159, 0.3956, 0.7781], ["O", 0.4445, 0.6603, 0.8916], ["O", 0.3405, 0.1535, 0.821], ["O", 0.8948, 0.9526, 0.4287], ["O", 0.0835, 0.9144, 0.3033], ["O", 0.1033, 0.6054, 0.7175], ["O", 0.3405, 0.6303, 0.5075], ["Al", 0.4175, 0.9294, 0.6125], ["Al", 0.3546, 0.4794, 0.5426], ["O", 0.2108, 0.6711, 0.4472], ["O", 0.2797, 0.3403, 0.3266], ["O", 0.6199, 0.8701, 0.4439], ["O", 0.7938, 0.0495, 0.6399], ["O", 0.9686, 0.6618, 0.266], ["O", 0.5178, 0.8358, 0.6205], ["H", 0.7747, 0.7652, 0.2234], ["H", 0.3061, 0.937, 0.1915], ["H", 0.4503, 0.7769, 0.2427], ["H", 0.3823, 0.3037, 0.2155], ["H", 0.9133, 0.2268, 0.877], ["H", 0.0235, 0.6594, 0.9071], ["H", 0.8131, 0.6627, 0.8514], ["H", 0.5093, 0.7507, 0.9045]]}, "structure_after_r2scan": {"lattice_angstrom": [[10.97, 0.0, 0.0], [-5.485, 9.5, 0.0], [0.0, 0.0, 26.735]], "sites_fractional": [["W", 0.2464, 0.6671, 0.0535], ["S", 0.9125, 0.3343, 0.9943], ["S", 0.9129, 0.3344, 0.1117], ["W", 0.4133, 0.0017, 0.0531], ["S", 0.0815, 0.6678, 0.995], ["S", 0.078, 0.6659, 0.1116], ["W", 0.2464, 0.1681, 0.0525], ["S", 0.9133, 0.8335, 0.9944], ["S", 0.9135, 0.8343, 0.1119], ["W", 0.4132, 0.5013, 0.0531], ["S", 0.0793, 0.168, 0.994], ["S", 0.08, 0.1678, 0.1114], ["W", 0.5812, 0.8343, 0.053], ["S", 0.2463, 0.5011, 0.9944], ["S", 0.2463, 0.5004, 0.1121], ["W", 0.5794, 0.334, 0.0533], ["S", 0.2466, 0.0008, 0.9941], ["S", 0.2463, 0.0029, 0.1112], ["W", 0.7465, 0.6671, 0.0532], ["S", 0.4139, 0.3352, 0.9941], ["S", 0.4122, 0.334, 0.1117], ["W", 0.9133, 0.0009, 0.0529], ["S", 0.5807, 0.6673, 0.9944], ["S", 0.5803, 0.6676, 0.1119], ["W", 0.7461, 0.1674, 0.0531], ["S", 0.4133, 0.8345, 0.9948], ["S", 0.4151, 0.8347, 0.1112], ["W", 0.9126, 0.5008, 0.0528], ["S", 0.5796, 0.1678, 0.9944], ["S", 0.5797, 0.1675, 0.112], ["W", 0.0803, 0.8341, 0.0532], ["S", 0.7448, 0.4997, 0.9946], ["S", 0.7464, 0.5006, 0.112], ["W", 0.0798, 0.3346, 0.053], ["S", 0.7469, 0.0012, 0.9942], ["S", 0.7471, 0.0011, 0.1117], ["O", 0.8534, 0.3891, 0.3209], ["O", 0.8503, 0.1399, 0.3696], ["Hf", 0.5092, 0.1919, 0.4132], ["O", 0.7558, 0.7675, 0.2603], ["Al", 0.5684, 0.0723, 0.7271], ["Al", 0.9153, 0.7985, 0.2942], ["Al", 0.1609, 0.9318, 0.6635], ["O", 0.4835, 0.1052, 0.778], ["O", 0.2275, 0.0404, 0.7188], ["Al", 0.2374, 0.663, 0.5672], ["Hf", 0.8954, 0.4038, 0.7215], ["Al", 0.4908, 0.7472, 0.7464], ["O", 0.986, 0.3174, 0.6771], ["O", 0.068, 0.6016, 0.5923], ["Al", 0.4642, 0.6656, 0.6373], ["O", 0.7386, 0.2933, 0.4183], ["Al", 0.2869, 0.0209, 0.7793], ["Al", 0.3149, 0.3166, 0.8059], ["O", 0.4288, 0.2914, 0.2505], ["O", 0.0192, 0.3397, 0.7673], ["Al", 0.6485, 0.5331, 0.3563], ["O", 0.3749, 0.8761, 0.2933], ["O", 0.6139, 0.8593, 0.3334], ["Al", 0.9677, 0.1952, 0.4216], ["O", 0.1928, 0.8497, 0.7926], ["O", 0.9403, 0.3288, 0.8699], ["Al", 0.595, 0.1451, 0.5308], ["O", 0.8058, 0.6284, 0.5798], ["Al", 0.4863, 0.9265, 0.3439], ["Al", 0.7675, 0.244, 0.358], ["O", 0.4858, 0.0621, 0.4766], ["Al", 0.5588, 0.2115, 0.6496], ["O", 0.9921, 0.7811, 0.6677], ["O", 0.5524, 0.3508, 0.3514], ["O", 0.1529, 0.2273, 0.6625], ["O", 0.9799, 0.4255, 0.4941], ["O", 0.3552, 0.4789, 0.4274], ["O", 0.7357, 0.8087, 0.6771], ["Al", 0.7762, 0.9702, 0.7011], ["Al", 0.1779, 0.7656, 0.3922], ["O", 0.6406, 0.303, 0.8674], ["O", 0.0729, 0.5625, 0.8263], ["Al", 0.2778, 0.2113, 0.6978], ["O", 0.7993, 0.768, 0.4957], ["O", 0.4409, 0.2848, 0.6685], ["O", 0.4239, 0.6341, 0.6982], ["O", 0.9115, 0.9268, 0.3338], ["O", 0.6768, 0.0406, 0.5403], ["O", 0.1715, 0.3719, 0.5099], ["O", 0.5701, 0.5851, 0.6179], ["Al", 0.156, 0.5023, 0.4652], ["O", 0.0741, 0.8536, 0.4009], ["O", 0.8698, 0.5792, 0.4522], ["Al", 0.4933, 0.3982, 0.6154], ["O", 0.6413, 0.3728, 0.6125], ["Hf", 0.7779, 0.662, 0.6611], ["O", 0.2012, 0.0457, 0.6141], ["O", 0.6966, 0.5629, 0.7222], ["O", 0.022, 0.1726, 0.5762], ["O", 0.112, 0.6728, 0.3358], ["O", 0.5918, 0.1065, 0.3538], ["O", 0.6929, 0.2353, 0.6974], ["Hf", 0.143, 0.0449, 0.3593], ["O", 0.9293, 0.0719, 0.7311], ["O", 0.8323, 0.6453, 0.3445], ["Hf", 0.8453, 0.4635, 0.5816], ["O", 0.894, 0.3043, 0.5806], ["Al", 0.7852, 0.9563, 0.3617], ["O", 0.3257, 0.0848, 0.3787], ["O", 0.4972, 0.3314, 0.4532], ["Hf", 0.8349, 0.4547, 0.853], ["O", 0.4563, 0.0349, 0.6761], ["O", 0.9196, 0.6076, 0.9042], ["O", 0.0878, 0.3787, 0.4112], ["O", 0.4727, 0.7096, 0.2402], ["O", 0.1034, 0.1564, 0.4111], ["O", 0.7039, 0.8333, 0.5644], ["O", 0.3188, 0.5741, 0.5964], ["Al", 0.2262, 0.342, 0.3942], ["O", 0.6486, 0.6068, 0.4138], ["Al", 0.0653, 0.6616, 0.6581], ["Hf", 0.382, 0.833, 0.4754], ["O", 0.8799, 0.5106, 0.658], ["O", 0.5135, 0.1079, 0.5904], ["Al", 0.1692, 0.688, 0.7795], ["O", 0.3331, 0.8454, 0.553], ["Al", 0.6355, 0.565, 0.7811], ["Al", 0.3936, 0.6203, 0.8319], ["Hf", 0.1862, 0.81, 0.2694], ["Al", 0.0815, 0.4088, 0.8256], ["O", 0.6123, 0.935, 0.7348], ["Al", 0.6882, 0.6695, 0.5489], ["Al", 0.9327, 0.5656, 0.3167], ["O", 0.7142, 0.3304, 0.5209], ["O", 0.2312, 0.2811, 0.749], ["O", 0.897, 0.1447, 0.4813], ["Al", 0.667, 0.9491, 0.5957], ["Al", 0.5162, 0.2467, 0.8208], ["O", 0.5003, 0.3951, 0.7991], ["Al", 0.5062, 0.4938, 0.454], ["O", 0.5188, 0.553, 0.5176], ["Al", 0.9901, 0.2796, 0.5285], ["O", 0.3431, 0.7067, 0.7865], ["Hf", 0.746, 0.9292, 0.4923], ["O", 0.2332, 0.8204, 0.6485], ["O", 0.229, 0.826, 0.1988], ["O", 0.7669, 0.6028, 0.8271], ["O", 0.369, 0.8654, 0.3962], ["O", 0.5354, 0.5535, 0.3133], ["Al", 0.4282, 0.3555, 0.3082], ["Al", 0.9341, 0.2125, 0.6249], ["O", 0.5473, 0.6634, 0.7931], ["Al", 0.0599, 0.2451, 0.7214], ["Al", 0.5808, 0.7205, 0.2876], ["Hf", 0.862, 0.7399, 0.4288], ["Al", 0.8247, 0.409, 0.4675], ["O", 0.2597, 0.432, 0.8333], ["Al", 0.1782, 0.186, 0.6003], ["O", 0.3389, 0.3379, 0.5787], ["O", 0.7965, 0.4018, 0.782], ["O", 0.4213, 0.6732, 0.8924], ["O", 0.3163, 0.1591, 0.8237], ["O", 0.8144, 0.9145, 0.4218], ["O", 0.1145, 0.9355, 0.2921], ["O", 0.0805, 0.6083, 0.7214], ["O", 0.2978, 0.6243, 0.509], ["Al", 0.3982, 0.9311, 0.6168], ["Al", 0.3344, 0.4814, 0.5417], ["O", 0.1796, 0.6731, 0.4445], ["O", 0.2618, 0.2829, 0.3374], ["O", 0.5559, 0.8346, 0.4655], ["O", 0.7814, 0.056, 0.6424], ["O", 0.9612, 0.6768, 0.2637], ["O", 0.5039, 0.8433, 0.6234], ["H", 0.7431, 0.7284, 0.227], ["H", 0.3211, 0.8707, 0.1839], ["H", 0.4382, 0.7748, 0.2419], ["H", 0.3751, 0.289, 0.222], ["H", 0.8887, 0.2329, 0.8811], ["H", 0.0153, 0.6825, 0.9011], ["H", 0.7957, 0.675, 0.8522], ["H", 0.4667, 0.7694, 0.9029]]}, "definitions": "The barrier for holes is the channel's valence edge less the insulator's, and that for electrons is the insulator's conduction edge less the channel's. By our own rule, the glass's valence edge passes over one filled level for every 20 anions, which in oxides usually puts it 0.2 to 0.7 eV under the highest, and with nitrogen can put it further. Its conduction edge passes over up to as many empty levels that are spread over fewer than ten atoms.", "run_times": ["r²SCAN and HSE06 on the channel in our DFT code, 2 runs (3 to 12 atoms): 22 to 28 s each on 16 vCPUs (AMD EPYC, Intel Xeon).", "melt, quench and vibrations of the glass with PET-MAD, 6 runs (117 atoms): 940 to 1,363 s each on 4 vCPUs (Intel Xeon).", "r²SCAN relaxation of the glass in our DFT code, 6 runs (117 atoms): 84 to 136 s each on 16 vCPUs (AMD EPYC).", "levels of the glass in our DFT code, once with HSE06 and twice with dielectric-dependent PBE0, 6 runs (117 atoms): 218 to 411 s each on 16 vCPUs (AMD EPYC).", "melt and quench of the film with PET-MAD, 16 runs (142 atoms): 1,001 to 2,588 s each on 4 vCPUs (AMD EPYC, Intel Xeon).", "relaxation of the sheet on the film with PET-MAD and D3, 16 runs (178 atoms): 310 to 1,304 s each on 4 vCPUs (AMD EPYC, Intel Xeon).", "r²SCAN+rVV10 relaxation of the stack in our DFT code, 16 runs (178 atoms): 63 to 173 s each on 16 vCPUs (AMD EPYC, Intel Xeon)."]}